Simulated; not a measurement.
{"fragment": "Ni(iPr-amd)2", "formula": "NiC16H34N4", "abbreviations": {"iPr-amd": "N,N'-diisopropylacetamidinate, C8H17N2"}, "face": "δ-Ni₂Si(100)", "about": "Part of a network of reactions for the thermal atomic layer deposition of Ni2Si on itself. The slab was cut from the crystal at rev-vdW-DF2's lattice (a = 5.016, b = 3.715, c = 7.040 Å), and is 6.9 Å thick, with its lowest 44% of atoms held and Ni outermost. In rev-vdW-DF2 it had the lowest surface energy, by only 1 to 3%, of 57 endings of 9 low-index faces that aren't polar, each in its smallest cell, at chemical potentials midway between those of the film's equilibria with its two neighbouring solids. In rev-vdW-DF2's tests of this slab with Cl, CO and an adatom, a finer k-mesh than the energies' moved an energy of adsorption by up to 0.007 eV (0.5%), a wider cell (where the site was the same) by 0.009 eV (0.7%), and more held layers by 0.07 eV (5.0%), where the percentages are of those energies' mean size. The film is taken to be this form of the crystal, though it may grow in another, or be amorphous.", "method": "Plane-wave PAW DFT. rev-vdW-DF2 made the structures and vibrations, from starts that learned potentials proposed, and r²SCAN+rVV10, optB88-vdW and RPBE are single points on those structures. optB88-vdW is close kin to rev-vdW-DF2, so their agreement shows little, and RPBE has no dispersion, so it binds large fragments too weakly. A star marks what is adsorbed. Each fragment is alone in its cell on a clean face, where a film that grows is crowded and rough. Energies are electronic, with no zero-point energy unless they say so. The slab is Ni72Si36, with its lowest 48 atoms held, in a cell of 1.57 nm² by 25 Å, with a dipole correction. Its k-mesh is 2×2 shifted for structures and 2×2 shifted for energies, which are extrapolated from a Gaussian smearing of 0.2 eV. Each energy had a search for lower electronic states. rev-vdW-DF2's also tested for a magnet, and the other methods have spin only where it found one. Free molecules and solids were relaxed in rev-vdW-DF2 too, in cells and meshes of their own, and each method has one cutoff for them and the slab. Atoms count as bonded within 1.22 times the sum of their covalent radii plus 0.1 Å, and hollows of different stacking aren't told apart. Wavenumbers are with the slab held still, so by the reduced mass the stretch of a bond to one of its atoms is too low, by up to about half where that atom is much the lighter.", "search": "The learned potential PET-MAD relaxed 112 starts, which were made by bringing the free molecule down onto the face, so a form that lies behind a barrier isn't among them. It then tried 96 changes to the lowest. Another learned potential relaxed 144 more starts. DFT relaxed 4 of the proposed structures. Its metal stayed off the slab. ", "known_errors": ["Against 9 binding energies of H, O and small molecules on Ru, Rh and Ir, derived from measurements, the mean absolute error was 0.33 eV (29% of the mean size) in rev-vdW-DF2, 0.49 (43%) in r²SCAN+rVV10, 0.33 (29%) in optB88-vdW and 0.29 (25%) in RPBE. In rev-vdW-DF2, all of them were too strong. RPBE's error is mostly that of NH₃ and two alkanes, which it binds too weakly or not at all. In rev-vdW-DF2, 7 differences between them of over 0.2 eV (0.61 on average) were 25% off, and 100% had the right sign. So rev-vdW-DF2 missed our pass mark (0.2 eV and 25%, with differences under 50% off and 85% right in sign). Trends between faces are barely tested. No measured case had a halogen, a precursor or a large ligand, or was on Mo or a compound.", "In all 26 whole reactions that were checked against tabulated enthalpies (of metal halides, carbonyls and RuO₄), all four methods put the way from the gaseous precursor to the film too far uphill, by a mean 1.6 to 1.9 eV a molecule (47% to 57% of the mean size). Their spread doesn't show this error, and how it's shared among the steps is unknown.", "A random 75 early fragments were searched again, about three times as hard and from another seed. In rev-vdW-DF2 that found a state over 0.1 eV lower (3% of a mean formation energy) in 6 of them, by at most 0.8 eV. The larger ones among them had had about 50 to 65 starts on PET-MAD, where later ones have 112."], "adsorption_energy_eV": {"reaction": "Ni(iPr-amd)2(g) → Ni(iPr-amd)2*", "rev-vdW-DF2": -3.2, "r²SCAN+rVV10": -3.63, "optB88-vdW": -3.41, "RPBE": 0.15, "range": "3.78 eV, 146% of their mean size (0.43 eV without RPBE)", "signs": "differ, but only by RPBE's"}, "formation_energy_eV": {"reaction": "Ni(solid) + 16 CH4(g) + 4 NH3(g) → Ni(iPr-amd)2* + 21 H2(g)", "rev-vdW-DF2": 11.79, "r²SCAN+rVV10": 13.21, "optB88-vdW": 11.26, "RPBE": 18.68, "range": "7.42 eV, 54% of their mean size (1.95 eV without RPBE)", "signs": "agree"}, "desorption": {"about": "Whole, by detailed balance with an ideal gas, assuming that every collision sticks with no barrier, on 15 sites a nm². It may react sooner. The adsorbate's atoms vibrate harmonically on a rigid slab, with imaginary modes and those under 50 cm⁻¹ raised to that, which understates the entropy of what is loosely bound.", "°C": [200, 300, 400], "rev-vdW-DF2_zero_point_change_on_adsorbing_eV": 0.02, "free_energy_of_adsorption_at_10_Pa_eV": {"rev-vdW-DF2": [-1.44, -1.07, -0.71], "r²SCAN+rVV10": [-1.87, -1.5, -1.14], "optB88-vdW": [-1.65, -1.28, -0.92]}, "log10_rate_constant_per_s": {"rev-vdW-DF2": [-11.6, -5.8, -1.7], "r²SCAN+rVV10": [-16.3, -9.6, -5.0], "optB88-vdW": [-13.9, -7.7, -3.3], "range": [4.7, 3.8, 3.3]}, "unbound_at_this_structure_or_too_weakly_bound_for_a_rate_in": ["RPBE"]}, "in_rev-vdW-DF2": {"bonded": "N to 1 Ni (×2)", "bonds_to_the_slab_Å": {"N18–Ni(s)": [1.99], "N45–Ni(s)": [1.96]}, "own_bonds_Å": {"C2–C6": 1.5, "Ni1–N7": 2.01, "C6–N7": 1.3, "N7–C8": 1.47, "C8–C10": 1.52, "C8–C14": 1.53, "Ni1–N18": 1.96, "C6–N18": 1.42, "N18–C19": 1.5, "C19–C21": 1.52, "C19–C25": 1.53, "C29–C33": 1.5, "Ni1–N34": 1.95, "C33–N34": 1.3, "N34–C35": 1.47, "C35–C37": 1.53, "C35–C41": 1.53, "Ni1–N45": 1.97, "C33–N45": 1.42, "N45–C46": 1.5, "C46–C48": 1.53, "C46–C52": 1.54}, "bader_charge_e": 0.01, "bader_charges_e": {"Ni1": 0.77, "C2": -0.0, "C6": 0.94, "N7": -1.13, "C8": 0.34, "C10": 0.01, "C14": 0.03, "N18": -1.0, "C19": 0.33, "C21": 0.01, "C25": 0.02, "C29": 0.0, "C33": 0.94, "N34": -1.13, "C35": 0.35, "C37": 0.01, "C41": 0.02, "N45": -1.0, "C46": 0.33, "C48": 0.01, "C52": 0.01}, "work_function_eV": {"clean": 4.96, "with_it": 3.49}, "d_band_centre_of_the_bonded_atoms_when_clean_eV": -1.34, "largest_move_of_a_slab_atom_Å": 0.17, "wavenumbers_cm-1": "38 41 47 62 68 77 83 94 106 112 116 119 130 137 144 153 160 167 169 186 208 210 213 225 232 234 244 250 259 261 264 278 292 298 301 310 317 325 356 375 396 400 406 418 423 430 473 475 498 540 579 595 627 629 686 775 791 794 806 852 860 880 900 901 904 905 909 919 929 933 939 954 969 997 999 1010 1017 1082 1091 1106 1112 1115 1117 1119 1123 1128 1148 1154 1162 1223 1243 1274 1288 1290 1294 1313 1320 1324 1330 1337 1340 1343 1344 1346 1351 1353 1361 1362 1365 1374 1401 1411 1415 1418 1420 1422 1424 1425 1430 1431 1436 1437 1438 1442 1445 1447 1452 1453 1456 1572 1603 2731 2853 2882 2885 2926 2927 2929 2941 2942 2942 2947 2948 2981 2982 2984 2990 2991 2995 3004 3006 3008 3008 3008 3011 3011 3012 3017 3019 3019 3032 3033 3033 3047 3050", "poses_and_their_eV_above_it_on_the_structures_mesh": [["N to 1 Ni (×2)", 0.0], ["N to 1 Ni (×2)", 0.12], ["N to 1 Ni (×2)", 0.14], ["Ni to 1 Si; N to 1 Ni (×3); C to 1 Ni", 0.19]], "structure_Å": "Ni1 0.00 0.00 2.30; C2 -1.40 3.65 2.60; H3 -0.68 4.44 2.31; H4 -2.29 3.77 1.97; H5 -1.69 3.83 3.65; C6 -0.80 2.29 2.43; N7 0.44 1.94 2.55; C8 1.48 2.95 2.84; H9 1.32 3.79 2.13; C10 2.89 2.41 2.59; H11 3.60 3.25 2.52; H12 2.93 1.87 1.63; H13 3.21 1.75 3.40; C14 1.38 3.46 4.28; H15 1.50 2.63 4.98; H16 2.18 4.19 4.46; H17 0.42 3.95 4.48; N18 -1.59 1.15 2.14; C19 -2.82 1.08 2.99; H20 -3.34 2.05 2.85; C21 -3.79 0.00 2.53; H22 -4.54 -0.18 3.31; H23 -4.31 0.30 1.62; H24 -3.28 -0.95 2.32; C25 -2.44 0.95 4.47; H26 -1.80 1.78 4.80; H27 -1.89 0.02 4.66; H28 -3.35 0.96 5.09; C29 1.20 -3.71 2.67; H30 0.38 -4.42 2.53; H31 1.66 -3.90 3.65; H32 1.95 -3.91 1.90; C33 0.72 -2.30 2.55; N34 -0.46 -1.82 2.83; C35 -1.55 -2.55 3.50; H36 -2.27 -1.77 3.78; C37 -2.28 -3.52 2.58; H38 -2.62 -3.01 1.66; H39 -3.17 -3.92 3.09; H40 -1.66 -4.36 2.25; C41 -1.10 -3.20 4.81; H42 -0.49 -4.10 4.66; H43 -0.52 -2.49 5.43; H44 -1.99 -3.50 5.39; N45 1.53 -1.23 2.09; C46 2.80 -1.01 2.84; H47 3.24 -0.13 2.35; C48 2.52 -0.69 4.31; H49 1.79 0.13 4.40; H50 3.45 -0.40 4.82; H51 2.11 -1.57 4.83; C52 3.84 -2.14 2.75; H53 4.84 -1.73 2.94; H54 3.65 -2.95 3.47; H55 3.84 -2.59 1.73; Ni(s) -1.65 0.98 0.17; Ni(s) 1.49 -1.06 0.14"}, "run_times": ["a search for a fragment's poses with the learned potential PET-MAD (163 atoms): 4,094 s on 16 vCPUs (Intel Xeon).", "relaxations with a learned potential, and not DFT (163 atoms): 83 s on one shared H100.", "rev-vdW-DF2 relaxation of a slab, 5 runs (108 to 163 atoms): 70 to 1,662 s each on 16 vCPUs (AMD EPYC, Intel Xeon).", "rev-vdW-DF2 single point on a slab, with a search for lower electronic states, 3 runs (108 to 163 atoms): 65 to 739 s each on 16 vCPUs (AMD EPYC).", "r²SCAN+rVV10 single point on a slab, with a search for lower electronic states, 2 runs (108 to 163 atoms): 272 to 296 s each on 16 vCPUs (AMD EPYC).", "optB88-vdW single point on a slab, with a search for lower electronic states, 2 runs (108 to 163 atoms): 76 to 89 s each on 16 vCPUs (AMD EPYC, Intel Xeon).", "RPBE single point on a slab, with a search for lower electronic states, 2 runs (108 to 163 atoms): 70 to 126 s each on 16 vCPUs (AMD EPYC, Intel Xeon).", "rev-vdW-DF2 force constants of an adsorbate by finite differences in the DFT code, 10 runs (163 atoms): 988 to 3,710 s each on 16 vCPUs (AMD EPYC, Intel Xeon)."]}